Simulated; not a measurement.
{"formula": "Ca2Al(SO4)2ClF2·4H2O", "space_group": "I4/m", "property": "large polarons", "method": {"name": "r²SCAN, by Fröhlich's model and Feynman's solution of it, from the band masses, the Born charges and the vibrations at Γ", "program": "dft", "known_error": "In our tests on six simple semiconductors and halides, the electrons' coupling lay within 20% of the value that follows from measurements in five (listed by Devreese, arXiv:cond-mat/0004497) and was half of it in CuCl (whose measured phonon we took from memory), and holes, edges of d or f bands and compounds of Pb, Bi or Po weren't tested."}, "notes": ["Masses are in electron masses, at the polar phonons' energy from each band edge, and α is the Fröhlich coupling. The model leaves out short-range forces, which can trap a carrier whatever its α.", "Here k is in the reciprocal vectors of the cell that is given.", "The remaining notes are on the crystal's structure and ground state.", "The gap in r²SCAN is typically 20 to 30% too narrow, by our tests."], "caution": "Some of these results are doubtful; see the notes after them.", "values": {"electron_frohlich_coupling": 3.42, "electron_polaron_binding_meV": 196, "electron_polaron_mass_m_e": 1.1, "hole_frohlich_coupling": 18.4, "hole_polaron_binding_meV": null, "hole_polaron_mass_m_e": null, "mean_longitudinal_polar_phonon_meV": 55}, "structure": {"cell": {"a": 6.842, "c": 13.266}, "sites": [["Ca", "4e", 0, 0, 0.2997], ["Al", "2a", 0, 0, 0], ["H", "16i", 0.1062, 0.3371, 0.0601], ["S", "4d", 0, 0.5, 0.25], ["Cl", "2b", 0, 0, 0.5], ["O", "8h", 0.0502, 0.2759, 0], ["O", "16i", 0.067, 0.6631, 0.3148], ["F", "4e", 0, 0, 0.1323]], "relaxed_in": "r²SCAN", "starting_structure": "a measured one from the Crystallography Open Database"}, "ground_state": {"method": "r²SCAN", "program": "dft", "energy_above_hull_meV_per_atom": 2, "magnetic_order": "none"}, "notes_on_the_results": {"notes": ["ε∞ is 2.35 and ε₀ is 6.71, and 1/ε∞ − 1/ε₀, as a mean over directions, is 0.275. The longitudinal polar modes that screen most lie between 17 and 146 meV. One mean stands for them only roughly.", "Electrons, at Γ: the conductivity mass is 0.51, and α uses ⟨√m⟩² = 0.51. Summed over the polar modes, α is 3.42, and with a mean phonon of 55 meV the length √(ħ/2mω) is 11.7 Å. The polaron is bound by 196 meV, and its mass is 1.1.", "Holes, at the zone-boundary point k = (0, 0, 1): the conductivity mass is 15, and α uses ⟨√m⟩² = 15, over 2 bands. Summed over the polar modes, α is 18.38, and with a mean phonon of 55 meV the length √(ħ/2mω) is 2.2 Å. The polaron is bound by 2120 meV, and its mass is 38000. The bands' mixing, which is left out, would make the polaron heavier. By direction and band, the masses run from about 4.7 to 37 or more, so one mass stands for them only roughly. The polaron's binding and mass count as no value, since so strongly coupled a carrier may well trap itself and hop, which a large polaron's model doesn't describe."]}, "run_times": {"this_property": ["r²SCAN DFPT Γ-point phonons, permittivity and Born charges with their ground state (28 atoms, 32 k-points, further k-points of its own for the field's response): 37 s on 16 vCPUs (AMD EPYC).", "r²SCAN single point with band energies, 2 runs (28 atoms, 32 k-points, bands at 49 k-points): 9 s each on 16 vCPUs (AMD EPYC).", "Together these used 15 vCPU-minutes."]}}